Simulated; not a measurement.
{"formula": "C22H20Mn2N4O12P2", "space_group": "P-1", "property": "effective masses", "method": {"name": "r²SCAN+rVV10 without spin–orbit coupling or phonons, as the bare bands' conductivity masses, averaged over each edge's carriers at 300 K", "program": "The DFT code and BoltzTraP2 26.3.1", "known_error": "We have no test on magnets or on bands as narrow as its electrons' and holes', whose masses depend strongly on the functional, and whose real carriers often hop as small polarons."}, "notes": ["A carrier's mass is the harmonic mean over directions.", "The distance to the next band is the least at one k-point, among the states within 0.1 eV of the edge.", "The moments are held in their order, which a real crystal may have lost at 300 K. Another order, even of nearly the same energy, can halve or double a heavy mass.", "Values are capped at 50 mₑ. A heavier mass is only rough, and the interpolation's noise can make it far too light.", "Coordinates of k are in the reciprocal axes of the conventional cell.", "The remaining notes are on the crystal's structure and ground state.", "Without a U, the gap in r²SCAN+rVV10 of a compound with moments on an open d shell can be several times too narrow.", "r²SCAN+rVV10 can choose the wrong magnetic order, or give one to a crystal that really has none."], "caution": "Some of these results are doubtful; see the notes after them.", "values": {"electron_mass_mₑ": 13, "electron_masses_by_direction_mₑ": {"at 20° from the normal to the bc plane": 4.6, "at 16° from b": "over 50", "at 2° from the normal to the ab plane": "over 50"}, "electron_density_of_states_mass_mₑ": 14, "effective_density_of_conduction_states_at_300_K_per_cm3": 1.2e+21, "conduction_bottom_at": "near k = (0.36, 0.36, −0.04)", "distance_to_the_next_conduction_band_of_its_spin_eV": 0.08, "hole_mass_mₑ": "over 50", "hole_masses_by_direction_mₑ": {"at 4° from c": "over 50", "at 8° from [110]": "over 50", "at 9° from [1−10]": "over 50"}, "hole_density_of_states_mass_mₑ": 16, "effective_density_of_valence_states_at_300_K_per_cm3": 1.6e+21, "valence_top_at": "zone-boundary point k = (0, 0, 0.5)", "distance_to_the_next_valence_band_of_its_spin_eV": 0.09}, "structure": {"cell": {"a": 7.841, "b": 9.284, "c": 9.383, "alpha": 94.81, "beta": 99.55, "gamma": 107.52}, "sites": [["N", "2i", 0.0543, 0.2947, 0.1304], ["N", "2i", 0.2188, 0.9338, 0.8105], ["H", "2i", 0.0874, 0.3701, 0.736], ["H", "2i", 0.1424, 0.8621, 0.2171], ["H", "2i", 0.2475, 0.7697, 0.4306], ["H", "2i", 0.2643, 0.4957, 0.2007], ["H", "2i", 0.2737, 0.0684, 0.1663], ["H", "2i", 0.2968, 0.5516, 0.9479], ["H", "2i", 0.3628, 0.04, 0.6626], ["H", "2i", 0.4141, 0.3819, 0.4006], ["H", "2i", 0.4464, 0.734, 0.1623], ["H", "2i", 0.5052, 0.2785, 0.101], ["Mn", "2i", 0.0027, 0.2577, 0.3499], ["C", "2i", 0.0495, 0.7814, 0.1272], ["C", "2i", 0.0586, 0.8052, 0.9837], ["C", "2i", 0.0704, 0.9839, 0.457], ["C", "2i", 0.0795, 0.3474, 0.8465], ["C", "2i", 0.1784, 0.4189, 0.1046], ["C", "2i", 0.1952, 0.9392, 0.9493], ["C", "2i", 0.1959, 0.4493, 0.9647], ["C", "2i", 0.2965, 0.0633, 0.0555], ["C", "2i", 0.3454, 0.0499, 0.7749], ["C", "2i", 0.4269, 0.1832, 0.0172], ["C", "2i", 0.4528, 0.1766, 0.8742], ["P", "2i", 0.2928, 0.584, 0.5393], ["O", "2i", 0.1063, 0.862, 0.4759], ["O", "2i", 0.1365, 0.0781, 0.378], ["O", "2i", 0.1583, 0.6047, 0.629], ["O", "2i", 0.253, 0.4229, 0.4621], ["O", "2i", 0.308, 0.6918, 0.4158], ["O", "2i", 0.4852, 0.6353, 0.6446]], "relaxed_in": "r²SCAN+rVV10", "starting_structure": "a measured one from the Crystallography Open Database"}, "ground_state": {"method": "r²SCAN+rVV10", "program": "dft", "energy_above_hull_meV_per_atom": 183, "magnetic_order": "antiferromagnetic"}, "notes_on_the_results": {"notes": ["Electrons, whose edge lies at a point near k = (0.36, 0.36, −0.04): 4.64 mₑ at 20° from the normal to the bc plane, 97 at 16° from b and 310 at 2° from the normal to the ab plane, with a harmonic mean of 13.1. Their density-of-states mass, with all bands and valleys, is 13.5 mₑ. At the edge's own wavevector, the next band of its spin lies 0.17 eV higher. Among the states within 0.1 eV of the edge, that vertical distance falls to about 0.08 eV.", "Holes, whose edge lies at the zone-boundary point k = (0, 0, 0.5): 66 mₑ at 4° from c, 140 at 8° from [110] and 700 at 9° from [1−10], with a harmonic mean of 130. Their density-of-states mass, with all bands and valleys, is 16.0 mₑ. At the edge's own wavevector, the next band of its spin lies 0.11 eV lower. Among the states within 0.1 eV of the edge, that vertical distance falls to about 0.09 eV.", "HSE06 puts the conduction bottom at zone-boundary point k = (0, 0, 0.5), so the electrons' masses may differ from these.", "The gap of these bands, 1.39 eV, is well under HSE06's, 3.03, so their edges may be other states than the real ones, or have other shapes."]}, "run_times": {"this_property": ["r²SCAN+rVV10 single point with band energies, 5 runs (62 atoms, 60 k-points, spin-polarised): from 1.7 min (bands at 1 k-point) to 6.9 min (bands at 320 k-points) on 16 vCPUs (AMD EPYC), summing to 22 min.", "BoltzTraP2, band interpolation and Boltzmann transport (62 atoms, 10 bands, 311 irreducible k-points): 4 s on 4 vCPUs (AMD EPYC).", "Together these used 5.9 vCPU-hours."]}}